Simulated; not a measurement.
{"subject": "BAs with Be on 3.12% of the B sites (1.1×10²¹ cm⁻³)", "series": ["Dopants on 3.12% of the B sites of BAs (1.1×10²¹ cm⁻³)", "Be on B in BAs"], "host": {"name": "BAs", "space_group": "F-43m", "conventional_vectors_ang": {"a": [4.784, 0.0, 0.0], "b": [0.0, 4.784, 0.0], "c": [0.0, 0.0, 4.784]}, "about": "Its lattice was relaxed beforehand in our DFT code, with r²SCAN.", "conduction_edge_at": "0.80 of the way from Γ to X", "valence_edge_at": "Γ"}, "cell": {"about": "One neutral dopant in a periodic cell with the undoped lattice, so the dopants form an ordered array, all of them substitutional, with no pairs, clusters or compensating defects. It doesn't show whether so much can be dissolved, or how much of it would be active in a real sample. In particular, one neutral dopant can't form a negative DX centre by taking another's electron.", "formula": "B31As32Be", "nearest_dopants_apart_ang": 9.6, "vectors_ang": [[9.569, 0.0, 0.0], [0.0, 9.569, 0.0], [0.0, 0.0, 9.569]]}, "structure": {"method": "r²SCAN in VASP 6.6.1 (our patched build), on a k-mesh of 3×3×3, through Γ, with our own optimiser. PBEsol first relaxed 6 starts with no symmetry in a cell of 64 atoms: the dopant on its site, with its neighbours moved out or in, with a bond broken in either of two ways, and shaken. r²SCAN then relaxed the lowest few there, each with the symmetry that it nearly had, and the best once more with no symmetry and a bond stretched. A form with less symmetry is taken only if it's lower by about 0.03 eV. In r²SCAN, a dopant whose valence differs from the replaced atom's began with a moment, and unless one is given lost it, or was lower without it. A hybrid's own relaxation, which wasn't run, might trap a carrier that this leaves free.", "site": "B site, beside 4 As", "point_group": "-43m", "keeps_the_site's_symmetry": true, "dopant's_move_ang": 0.0, "bonds_ang": ["As 2.131", "As 2.131", "As 2.131", "As 2.131"], "the_replaced_atom's_bonds_ang": ["As 2.072", "As 2.072", "As 2.072", "As 2.072"], "atoms_near_the_dopant_ang": ["Be 0.000 0.000 0.000", "As -1.230 1.230 -1.230", "As -1.230 -1.230 1.230", "As 1.230 1.230 1.230", "As 1.230 -1.230 -1.230", "B 0.013 2.405 2.405", "B -0.013 2.405 -2.405", "B -0.013 -2.405 2.405", "B 0.013 -2.405 -2.405", "B 2.405 0.013 2.405", "B 2.405 -0.013 -2.405", "B 2.405 2.405 0.013", "B 2.405 -2.405 -0.013", "B -2.405 -0.013 2.405", "B -2.405 0.013 -2.405", "B -2.405 2.405 -0.013", "B -2.405 -2.405 0.013", "As -1.194 1.194 3.584", "As -1.194 3.584 1.194", "As -1.194 -3.584 -1.194", "As -1.194 -1.194 -3.584", "As 1.194 1.194 -3.584", "As 1.194 3.584 -1.194", "As 1.194 -3.584 1.194", "As 1.194 -1.194 3.584", "As 3.584 1.194 -1.194", "As 3.584 -1.194 1.194", "As -3.584 1.194 1.194", "As -3.584 -1.194 -1.194"]}, "lattice_strain": {"method": "r²SCAN in VASP 6.6.1 (our patched build): the doped cell's stress, less the undoped cell's and corrected for the plane waves' cutoff and the forces left on its atoms, over the host's stiffness. This is the strain that would free the cell, to first order, averaged over the dopant's orientations. It includes the free carriers' own effect. The bands below are at the undoped lattice, and the gap's further change is the undoped host's under this strain, in r²SCAN.", "known_error": "Against measured lattices, for 17 dopants in Si, Ge, diamond, GaAs, GaSb and two oxides, the median error in the strain over the dopants' density was 0.25 Å³, or 9%, with every sign right, which passed our check. In those oxides, Nb's in SrTiO₃ was 1% too large, and Sn's in In₂O₃ 37% too small. It has no layered host.", "mean_linear_strain_percent": 0.205, "linear_strain_over_the_dopants'_density_ang3": 1.79, "gap's_further_change_eV": 0.006}, "bands": {"method": "Each method is a self-consistent run in VASP 6.6.1 (our patched build) on the structure above, with a Gaussian smearing of 0.08 eV and no spin–orbit coupling. Our own script unfolds its orbitals by projecting them on the host's Bloch states. A doped cell's band edge is where most of the weight of the host's edge state has gone, so the dopant's own states may lie in the gap beyond it. Where the dopant splits degenerate states, an edge or valley is the mean of those that fold onto one k-point of the cell. Changes are from the same cell with no dopant, and an edge's own shift is against the mean potential at the cores of the host's atoms beyond the dopant's neighbours. A share on an atom is that of the weight within all the atoms' spheres. Carriers count as free where over half of their orbital (or 35%, if that gives a whole number of them) lies on the host's few states nearest the edge, or nearly all on its nearest dozen, and the edge itself holds some. Two filled orbitals that share one such state evenly count as one. The plane waves reach 330 eV, with the PAW files As_GW, B_GW and Be_GW. The undoped host's Fermi surface for that many carriers comes from fine k-meshes of its primitive cell, in the same method, at 0 K, and gives the rigid bands' values. The unfolded band's shift and slope at 4 pairs of k-points then give the values with the dopant, and those with the same carriers in a uniform background in its place. Those points lie away from the array's Bragg planes, on HSE06's surface for the nearest of 0.5, 1, 2 or 3 carriers in the cell. An ordered array also slows an orbital just by mixing in the host's states that it folds nearby, as a random alloy wouldn't. So the slope is divided by that which the same mixture of up to 14 of the nearest would have in the rigid bands. The Fermi level and the edges keep the array's repulsion between those states, except among nearly level ones, whose mean is taken. The optical mass is ne²/ε₀ωp², with ωp unscreened, so a measured plasma edge lies lower by about √ε∞. It has no enhancement by phonons. None of these functionals has the carriers' dynamical screening, which narrows a real doped crystal's gap, and only the hybrid has part of their exchange. The array folds host states near the valence edge onto each other, and the dopant's self-consistent potential mixes them. The scattering potential is the root-mean-square matrix element between those that first become nearly level, about 0.48 eV from the edge and 0.66 Å⁻¹ apart, times the cell's volume. Where a second band is nearly level at the same wavevector, the mean includes the element with it too, which may be zero by symmetry. In the Born approximation the rate of scattering between them goes as its square. It isn't a mobility, and says nothing of scattering between other states. It's left out where the dopant mixes them strongly with further levels.", "known_error": "The masses missed our check against measured plasma energies: for 10 pairs of host and dopant, HSE06's median error was 32%, and the meta-GGAs' 19 to 34%. In HSE06, Mo in In₂O₃ got no mass, and counts as a miss. P in Ge was within 1%, Sn in In₂O₃ about 10% too light, C in GaAs 45% too heavy, and Nb in SrTiO₃ 65% too light. Two labs' masses for Al in ZnO themselves differ by a factor of 1.8. The rise of the absorption edge, or of the Fermi level over the valence edge, missed our check: for 10 donors in oxides and GaN, HSE06's was always above the measured one, by a median of 0.24 eV, or 82%, and the meta-GGAs' by 0.23 to 0.29 eV. It had the right order in 39 of the 41 pairs of one lab's samples that differ by over 0.05 eV. The gap's narrowing by carriers missed our check: for Si in β-Ga₂O₃ and Zn in GaAs, HSE06 gave only about 12% of that inferred from measurements, and the meta-GGAs about 5%. In our tests on F in ZnO and Al in Si, a cutoff of 620 eV with finer grids moved the meta-GGAs' change of gap, Fermi level and mass by at most 1%. For Al in 54 atoms of Si, a finer k-mesh moved HSE06's by 3%, 1% and under 1%. The array's shape matters. For 147 dopants in two shapes of cell, scaled to one concentration, r²SCAN's change of gap differed by a median of 0.012 eV (28% of it), and for one in ten by over 0.04 eV, or more than its own size. Between two shapes of cell, for 120 donors and acceptors in r²SCAN, the dopant's effect on the Fermi level differed by a median of 0.006 eV (2% of its depth), and for one in ten by over 0.04 eV (9%). Its effect on the mass differed by under 4% of the mass for nine in ten.", "HSE06, a screened hybrid": {"k_mesh": "2×2×2, shifted off Γ", "spin": "It was run without spin.", "outcome": "Each dopant gives 1 free hole to the host's valence band, or 1.1×10²¹ cm⁻³.", "undoped_gap_eV": 1.82, "gap_change_eV": -0.088, "conduction_edge": {"shift_eV": 0.077, "weight_kept_percent": 98, "on_the_dopant_percent": 0.8}, "valence_edge": {"shift_eV": 0.165, "weight_kept_percent": 96, "on_the_dopant_percent": 2.3}, "free_holes": {"with_the_dopant": {"fermi_level_below_the_valence_edge_eV": 0.379, "fermi_level_below_the_conduction_edge_eV": 2.11, "optical_mass_in_electron_masses": 0.349, "unscreened_plasma_energy_eV": 2.12}, "undoped_in_a_uniform_background": {"gap_change_eV": -0.014, "fermi_level_below_the_valence_edge_eV": 0.392, "optical_mass_in_electron_masses": 0.345, "unscreened_plasma_energy_eV": 2.13}, "undoped_with_rigid_bands": {"fermi_level_below_the_valence_edge_eV": 0.385, "optical_mass_in_electron_masses": 0.348, "unscreened_plasma_energy_eV": 2.13, "states_at_the_fermi_level_per_eV_cm3": 4.7e+21}}, "band_at_the_fermi_surface": {"slope_over_the_undoped_band's": 1.0, "at_each_pair_of_k_points": [1.0, 1.0, 0.99, 0.99], "with_only_the_seven_nearest_put_down_to_the_array": 0.98, "with_the_array's_own_slowing": 0.97, "weight_kept_percent": 93, "on_the_dopant_percent": 2.9, "mostly_in_its_shell": "p", "on_the_replaced_atom_when_undoped_percent": 1.4}, "scattering_potential_for_holes_eV_ang3": 58.0}, "r²SCAN, a meta-GGA": {"k_mesh": "6×6×6, shifted off Γ", "spin": "It was run without spin.", "outcome": "Each dopant gives 1 free hole to the host's valence band, or 1.1×10²¹ cm⁻³.", "undoped_gap_eV": 1.364, "gap_change_eV": -0.051, "conduction_edge": {"shift_eV": 0.08, "weight_kept_percent": 98, "on_the_dopant_percent": 0.8}, "valence_edge": {"shift_eV": 0.132, "weight_kept_percent": 96, "on_the_dopant_percent": 2.3}, "free_holes": {"with_the_dopant": {"fermi_level_below_the_valence_edge_eV": 0.377, "fermi_level_below_the_conduction_edge_eV": 1.69, "optical_mass_in_electron_masses": 0.348, "unscreened_plasma_energy_eV": 2.13}, "undoped_in_a_uniform_background": {"gap_change_eV": 0.019, "fermi_level_below_the_valence_edge_eV": 0.39, "optical_mass_in_electron_masses": 0.343, "unscreened_plasma_energy_eV": 2.14}, "undoped_with_rigid_bands": {"fermi_level_below_the_valence_edge_eV": 0.391, "optical_mass_in_electron_masses": 0.343, "unscreened_plasma_energy_eV": 2.14, "states_at_the_fermi_level_per_eV_cm3": 4.7e+21}, "rigid_bands'_change_with_spin_orbit_coupling": {"fermi_level's_depth_eV": 0.064, "optical_mass_percent": 10}}, "band_at_the_fermi_surface": {"slope_over_the_undoped_band's": 0.98, "at_each_pair_of_k_points": [0.99, 0.98, 0.98, 0.98], "with_only_the_seven_nearest_put_down_to_the_array": 0.97, "with_the_array's_own_slowing": 0.96, "weight_kept_percent": 93, "on_the_dopant_percent": 2.9, "mostly_in_its_shell": "p", "on_the_replaced_atom_when_undoped_percent": 1.4}, "scattering_potential_for_holes_eV_ang3": 56.0}, "TASK, a meta-GGA made for band gaps": {"k_mesh": "6×6×6, shifted off Γ", "spin": "It was run without spin.", "outcome": "Each dopant gives 1 free hole to the host's valence band, or 1.1×10²¹ cm⁻³.", "undoped_gap_eV": 1.574, "gap_change_eV": -0.051, "conduction_edge": {"shift_eV": 0.084, "weight_kept_percent": 98, "on_the_dopant_percent": 0.7, "split_between": [{"shift_eV": 0.078, "weight_percent": 87}, {"shift_eV": 0.13, "weight_percent": 11}]}, "valence_edge": {"shift_eV": 0.136, "weight_kept_percent": 97, "on_the_dopant_percent": 2.0}, "free_holes": {"with_the_dopant": {"fermi_level_below_the_valence_edge_eV": 0.426, "fermi_level_below_the_conduction_edge_eV": 1.949, "optical_mass_in_electron_masses": 0.312, "unscreened_plasma_energy_eV": 2.25}, "undoped_in_a_uniform_background": {"gap_change_eV": 0.02, "fermi_level_below_the_valence_edge_eV": 0.44, "optical_mass_in_electron_masses": 0.308, "unscreened_plasma_energy_eV": 2.26}, "undoped_with_rigid_bands": {"fermi_level_below_the_valence_edge_eV": 0.44, "optical_mass_in_electron_masses": 0.307, "unscreened_plasma_energy_eV": 2.26, "states_at_the_fermi_level_per_eV_cm3": 4.2e+21}}, "band_at_the_fermi_surface": {"slope_over_the_undoped_band's": 0.98, "at_each_pair_of_k_points": [0.99, 0.98, 0.98, 0.98], "with_only_the_seven_nearest_put_down_to_the_array": 0.97, "with_the_array's_own_slowing": 0.96, "weight_kept_percent": 94, "on_the_dopant_percent": 2.5, "mostly_in_its_shell": "p", "on_the_replaced_atom_when_undoped_percent": 1.3}, "scattering_potential_for_holes_eV_ang3": 57.0}, "LAK, a meta-GGA made for gaps and bonding": {"k_mesh": "6×6×6, shifted off Γ", "spin": "It was run without spin.", "outcome": "Each dopant gives 1 free hole to the host's valence band, or 1.1×10²¹ cm⁻³.", "undoped_gap_eV": 1.714, "gap_change_eV": -0.06, "conduction_edge": {"shift_eV": 0.082, "weight_kept_percent": 98, "on_the_dopant_percent": 0.8, "split_between": [{"shift_eV": 0.077, "weight_percent": 88}, {"shift_eV": 0.128, "weight_percent": 10}]}, "valence_edge": {"shift_eV": 0.142, "weight_kept_percent": 96, "on_the_dopant_percent": 2.5}, "free_holes": {"with_the_dopant": {"fermi_level_below_the_valence_edge_eV": 0.371, "fermi_level_below_the_conduction_edge_eV": 2.025, "optical_mass_in_electron_masses": 0.358, "unscreened_plasma_energy_eV": 2.1}, "undoped_in_a_uniform_background": {"gap_change_eV": 0.018, "fermi_level_below_the_valence_edge_eV": 0.385, "optical_mass_in_electron_masses": 0.353, "unscreened_plasma_energy_eV": 2.11}, "undoped_with_rigid_bands": {"fermi_level_below_the_valence_edge_eV": 0.386, "optical_mass_in_electron_masses": 0.352, "unscreened_plasma_energy_eV": 2.11, "states_at_the_fermi_level_per_eV_cm3": 4.8e+21}}, "band_at_the_fermi_surface": {"slope_over_the_undoped_band's": 0.98, "at_each_pair_of_k_points": [0.99, 0.98, 0.98, 0.98], "with_only_the_seven_nearest_put_down_to_the_array": 0.97, "with_the_array's_own_slowing": 0.95, "weight_kept_percent": 92, "on_the_dopant_percent": 3.2, "mostly_in_its_shell": "p", "on_the_replaced_atom_when_undoped_percent": 1.4}, "scattering_potential_for_holes_eV_ang3": 60.0}, "agreement": "The methods agree on the number of free carriers. At the undoped lattice the gap narrows in HSE06, r²SCAN, TASK and LAK. Against the rigid bands', the optical mass changes by no more than 8% in HSE06, r²SCAN, TASK and LAK."}, "run_times": ["PBEsol relaxation of a doped cell in VASP, 6 runs (64 atoms): 118 to 308 s each on 8 vCPUs (AMD EPYC, Intel Xeon).", "r²SCAN relaxation of a doped cell in VASP (64 atoms): 253 s on 16 vCPUs (AMD EPYC).", "r²SCAN relaxation of a doped cell in VASP (64 atoms): 755 s on 32 vCPUs (Intel Xeon).", "r²SCAN bands of the doped cell in VASP (64 atoms): 300 s on 16 vCPUs (AMD EPYC).", "r²SCAN stress of the doped cell in VASP (64 atoms): 259 s on 8 vCPUs (AMD EPYC).", "r²SCAN stress of the undoped cell in VASP (64 atoms): 538 s on 8 vCPUs (AMD EPYC).", "r²SCAN bands of the undoped cell in VASP (64 atoms): 411 s on 16 vCPUs (AMD EPYC).", "r²SCAN bands of the undoped cell with carriers in a uniform background in VASP (64 atoms): 583 s on 16 vCPUs (Intel Xeon).", "TASK bands of the doped cell in VASP (64 atoms): 241 s on 16 vCPUs (AMD EPYC).", "TASK bands of the undoped cell in VASP (64 atoms): 309 s on 16 vCPUs (AMD EPYC).", "TASK bands of the undoped cell with carriers in a uniform background in VASP (64 atoms): 250 s on 16 vCPUs (AMD EPYC).", "LAK bands of the doped cell in VASP (64 atoms): 245 s on 16 vCPUs (AMD EPYC).", "LAK bands of the undoped cell in VASP (64 atoms): 286 s on 16 vCPUs (AMD EPYC).", "LAK bands of the undoped cell with carriers in a uniform background in VASP (64 atoms): 563 s on 16 vCPUs (AMD EPYC).", "HSE06 bands of the doped cell in VASP (64 atoms): 808 s on 32 vCPUs (AMD EPYC).", "HSE06 bands of the undoped cell in VASP (64 atoms): 658 s on 32 vCPUs (AMD EPYC).", "HSE06 bands of the undoped cell with carriers in a uniform background in VASP (64 atoms): 806 s on 32 vCPUs (AMD EPYC)."]}